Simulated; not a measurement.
{"series": "COOH* → COH* + O*, on the clean faces of conductors", "what_changes": "the face", "about": "These values are gathered from the members' own records, and the series may have further members that aren't given here. A pair of members is compared in the methods that have both. The methods disagree on it if two put it in opposite orders, each by more than any stated margin, and it's otherwise too close to tell if one is within that margin. Signs are counted likewise. A percentage is null where the mean size is within the margin. Agreement between methods doesn't show that they're right.", "quantities": [{"quantity": "the reaction's energy, in eV", "methods_and_checks": ["Plane-wave PAW DFT. rev-vdW-DF2 made the structures and vibrations, from starts that learned potentials proposed, and r²SCAN+rVV10, optB88-vdW and RPBE are single points on those structures. optB88-vdW is close kin to rev-vdW-DF2, so their agreement shows little, and RPBE has no dispersion, so it binds large fragments too weakly. A star marks what is adsorbed. Each fragment is alone in its cell on a clean face, where a film that grows is crowded and rough. Energies are electronic, with no zero-point energy unless they say so. Against 9 binding energies of H, O and small molecules on Ru, Rh and Ir, derived from measurements, the mean absolute error was 0.33 eV (29% of the mean size) in rev-vdW-DF2, 0.49 (43%) in r²SCAN+rVV10, 0.33 (29%) in optB88-vdW and 0.29 (25%) in RPBE. In rev-vdW-DF2, all of them were too strong. RPBE's error is mostly that of NH₃ and two alkanes, which it binds too weakly or not at all. In rev-vdW-DF2, 7 differences between them of over 0.2 eV (0.61 on average) were 25% off, and 100% had the right sign. So rev-vdW-DF2 missed our pass mark (0.2 eV and 25%, with differences under 50% off and 85% right in sign). Trends between faces are barely tested. No measured case had a halogen, a precursor or a large ligand, or was on Mo or a compound."], "members": [{"member": "Co(0001)", "rev-vdW-DF2": -0.46, "r²SCAN+rVV10": -0.12, "optB88-vdW": -0.45, "RPBE": -0.26}, {"member": "Cu(111)", "rev-vdW-DF2": 1.35, "r²SCAN+rVV10": 1.2, "optB88-vdW": 1.38, "RPBE": 1.56}, {"member": "Ir(100)", "rev-vdW-DF2": 0.21, "r²SCAN+rVV10": 0.19, "optB88-vdW": 0.28, "RPBE": 0.37}, {"member": "Ir(111)", "rev-vdW-DF2": 0.19, "r²SCAN+rVV10": 0.2, "optB88-vdW": 0.25, "RPBE": 0.35}, {"member": "Ir(211)", "rev-vdW-DF2": -0.14, "r²SCAN+rVV10": -0.18, "optB88-vdW": -0.12, "RPBE": -0.06}, {"member": "Mo(110)", "rev-vdW-DF2": -1.47, "r²SCAN+rVV10": -1.51, "optB88-vdW": -1.5, "RPBE": -1.48}, {"member": "Mo(111)", "rev-vdW-DF2": -0.73, "r²SCAN+rVV10": -0.7, "optB88-vdW": -0.64, "RPBE": -0.34}, {"member": "Mo(321)", "rev-vdW-DF2": -1.25, "r²SCAN+rVV10": -1.34, "optB88-vdW": -1.22}, {"member": "Ni(111)", "rev-vdW-DF2": -0.28, "r²SCAN+rVV10": -0.15, "optB88-vdW": -0.23, "RPBE": -0.06}, {"member": "Pt(111)", "rev-vdW-DF2": 0.58, "r²SCAN+rVV10": 0.44, "optB88-vdW": 0.64, "RPBE": 0.8}, {"member": "Rh(100)", "rev-vdW-DF2": 0.07, "r²SCAN+rVV10": 0.03, "optB88-vdW": 0.11, "RPBE": 0.16}, {"member": "Rh(111)", "rev-vdW-DF2": -0.1, "r²SCAN+rVV10": -0.14, "optB88-vdW": -0.04, "RPBE": 0.09}, {"member": "Rh(211)", "rev-vdW-DF2": 0.03, "r²SCAN+rVV10": 0.03, "optB88-vdW": 0.09, "RPBE": 0.18}, {"member": "Ru(0001)", "rev-vdW-DF2": -0.8, "r²SCAN+rVV10": -0.88, "optB88-vdW": -0.76, "RPBE": -0.57}, {"member": "Ru(10-11)", "rev-vdW-DF2": -1.01, "r²SCAN+rVV10": -1.06, "optB88-vdW": -0.95, "RPBE": -0.98}, {"member": "Ru(10-15)", "rev-vdW-DF2": -0.6, "r²SCAN+rVV10": -0.69, "optB88-vdW": -0.49, "RPBE": -0.27}, {"member": "W(110)", "rev-vdW-DF2": -1.68, "r²SCAN+rVV10": -1.83, "optB88-vdW": -1.67, "RPBE": -1.65}]}, {"quantity": "the barrier, as the rise from the reactants to the highest of them, the top and the products, in eV", "methods_and_checks": ["Plane-wave PAW DFT. rev-vdW-DF2 made the structures and vibrations, from starts that learned potentials proposed, and r²SCAN+rVV10, optB88-vdW and RPBE are single points on those structures. optB88-vdW is close kin to rev-vdW-DF2, so their agreement shows little, and RPBE has no dispersion, so it binds large fragments too weakly. A star marks what is adsorbed. Each fragment is alone in its cell on a clean face, where a film that grows is crowded and rough. Energies are electronic, with no zero-point energy unless they say so. Against 15 barriers of small molecules on Ru, Rh, Ir and NiAl, derived from measurements (three are those of functionals that match molecular beams, one of them RPBE), the mean absolute error was 0.41 eV (46% of the mean size) in rev-vdW-DF2, 0.50 (55%) in r²SCAN+rVV10, 0.35 (39%) in optB88-vdW and 0.16 (18%) in RPBE. On average rev-vdW-DF2 put the 7 from the gas 0.56 eV (77%) too low, the 5 splittings on the surface 0.29 eV (31%) too low and the 3 recombinations 0.28 eV (22%) too high. In rev-vdW-DF2, 29 differences between them of over 0.2 eV (0.87 on average) were 58% off, and 86% had the right sign. So rev-vdW-DF2 missed our pass mark (0.2 eV and 25%, with differences under 50% off and 85% right in sign). RPBE met it. Trends between faces are barely tested. No measured case had a halogen, a precursor or a large ligand, or was on Mo or a silicide."], "members": [{"member": "Co(0001)", "rev-vdW-DF2": 0.88, "r²SCAN+rVV10": 0.91, "optB88-vdW": 0.91, "RPBE": 1.04}, {"member": "Cu(111)", "rev-vdW-DF2": 2.12, "r²SCAN+rVV10": 2.05, "optB88-vdW": 2.15, "RPBE": 2.37}, {"member": "Ir(100)", "rev-vdW-DF2": 0.81, "r²SCAN+rVV10": 0.86, "optB88-vdW": 0.84, "RPBE": 1.0}, {"member": "Ir(111)", "rev-vdW-DF2": 1.76, "r²SCAN+rVV10": 1.87, "optB88-vdW": 1.8, "RPBE": 1.9}, {"member": "Ir(211)", "rev-vdW-DF2": 1.47, "r²SCAN+rVV10": 1.43, "optB88-vdW": 1.55, "RPBE": 1.91}, {"member": "Mo(110)", "rev-vdW-DF2": 0.31, "r²SCAN+rVV10": 0.38, "optB88-vdW": 0.29, "RPBE": 0.34}, {"member": "Mo(111)", "rev-vdW-DF2": 0.89, "r²SCAN+rVV10": 0.99, "optB88-vdW": 0.98, "RPBE": 1.19}, {"member": "Mo(321)", "rev-vdW-DF2": 0.56, "r²SCAN+rVV10": 0.61, "optB88-vdW": 0.6, "RPBE": 0.95}, {"member": "Ni(111)", "rev-vdW-DF2": 1.13, "r²SCAN+rVV10": 1.13, "optB88-vdW": 1.18, "RPBE": 1.37}, {"member": "Pt(111)", "rev-vdW-DF2": 2.22, "r²SCAN+rVV10": 2.23, "optB88-vdW": 2.29, "RPBE": 2.45}, {"member": "Rh(100)", "rev-vdW-DF2": 1.04, "r²SCAN+rVV10": 1.13, "optB88-vdW": 1.02, "RPBE": 1.05}, {"member": "Rh(111)", "rev-vdW-DF2": 1.54, "r²SCAN+rVV10": 1.59, "optB88-vdW": 1.59, "RPBE": 1.72}, {"member": "Rh(211)", "rev-vdW-DF2": 1.35, "r²SCAN+rVV10": 1.32, "optB88-vdW": 1.41, "RPBE": 1.8}, {"member": "Ru(0001)", "rev-vdW-DF2": 1.15, "r²SCAN+rVV10": 1.24, "optB88-vdW": 1.18, "RPBE": 1.3}, {"member": "Ru(10-11)", "rev-vdW-DF2": 0.69, "r²SCAN+rVV10": 0.75, "optB88-vdW": 0.69, "RPBE": 0.72}, {"member": "Ru(10-15)", "r²SCAN+rVV10": 1.0, "optB88-vdW": 1.02, "RPBE": 1.38}, {"member": "W(110)", "rev-vdW-DF2": 0.23, "r²SCAN+rVV10": 0.24, "optB88-vdW": 0.23, "RPBE": 0.28}]}]}